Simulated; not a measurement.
{"series": "Mg adatoms on bare faces of compounds and semiconductors", "what_changes": "the substrate", "about": "These values are gathered from the members' own records, and the series may have further members that aren't given here. A pair of members is compared in the methods that have both. The methods disagree on it if two put it in opposite orders, each by more than any stated margin, and it's otherwise too close to tell if one is within that margin. Signs are counted likewise. A percentage is null where the mean size is within the margin. Agreement between methods doesn't show that they're right.", "quantities": [{"quantity": "barrier for hopping, in the easiest direction, in eV"}, {"quantity": "barrier for hopping, in any other direction, in eV"}, {"quantity": "adsorption energy, in eV", "methods_and_checks": ["Plane-wave PAW in the DFT code. Sites and paths were searched on a learned potential that was corrected to each member's first method, and were converged in every semilocal one, while any hybrid's values are single points. An adsorption energy is from the clean slab and the free atom, and is negative where the atom binds. Against 26 measured adsorption energies of metal atoms, nearly all on metals, r²SCAN+rVV10's median error is 26% (0.53 eV; always guessing the measured median gives 15%), and it binds too strongly in 21. That misses our mark of 10%."], "members": [{"member": "bare AlN(10-10)", "r²SCAN+rVV10": -1.534, "rev-vdW-DF2": -1.324, "PBEsol": -1.438, "HSE06+D3(BJ)": -1.557}, {"member": "bare CoSi₂(111), ending in a Si–Co–Si trilayer", "r²SCAN+rVV10": -3.21, "rev-vdW-DF2": -2.488, "RPBE": -2.324}, {"member": "bare GaAs(110)", "note": "Its own record lists a doubt.", "r²SCAN+rVV10": -1.631, "rev-vdW-DF2": -1.292, "PBEsol": -1.524, "HSE06+D3(BJ)": -1.605}, {"member": "bare GaN(10-10)", "note": "Its own record lists a doubt, and the adatom is only metastable on the surface. A rearranged structure has an adsorption energy of -2.79 eV in r²SCAN+rVV10.", "r²SCAN+rVV10": -1.844, "rev-vdW-DF2": -1.622, "PBEsol": -1.656, "HSE06+D3(BJ)": -1.762}, {"member": "bare Ge(100), with buckled dimers (p(2×2))", "note": "Its own record lists a doubt.", "r²SCAN+rVV10": -1.928, "rev-vdW-DF2": -1.51, "PBEsol": -1.786, "HSE06+D3(BJ)": -1.763}, {"member": "bare InAs(110)", "note": "Its own record lists a doubt, and the adatom is only metastable on the surface. A rearranged structure has an adsorption energy of -1.96 eV in r²SCAN+rVV10.", "r²SCAN+rVV10": -1.674, "rev-vdW-DF2": -1.349, "PBEsol": -1.567, "HSE06+D3(BJ)": -1.62}, {"member": "bare InP(110)", "note": "Its own record lists a doubt, and the adatom is only metastable on the surface. A rearranged structure has an adsorption energy of -2.42 eV in r²SCAN+rVV10.", "r²SCAN+rVV10": -1.819, "rev-vdW-DF2": -1.489, "PBEsol": -1.682, "HSE06+D3(BJ)": -1.758}, {"member": "bare MgO(100)", "r²SCAN+rVV10": -0.551, "rev-vdW-DF2": -0.367, "PBEsol": -0.469, "HSE06+D3(BJ)": -0.62}, {"member": "bare NiAl(110)", "r²SCAN+rVV10": -2.05, "rev-vdW-DF2": -1.613, "RPBE": -1.354}, {"member": "bare NiSi(010), in the setting Pnma, whose b is the shortest axis", "note": "Its own record lists a doubt.", "r²SCAN+rVV10": -2.691, "rev-vdW-DF2": -2.221, "RPBE": -2.0}, {"member": "bare Si(100), with buckled dimers (p(2×2))", "note": "Its own record lists a doubt.", "r²SCAN+rVV10": -2.225, "rev-vdW-DF2": -1.691, "PBEsol": -1.857, "HSE06+D3(BJ)": -2.035}, {"member": "bare TaC(100)", "r²SCAN+rVV10": -1.255, "rev-vdW-DF2": -1.004, "RPBE": -0.663}, {"member": "bare TiC(100)", "r²SCAN+rVV10": -1.178, "rev-vdW-DF2": -0.862, "RPBE": -0.512}, {"member": "bare TiN(100)", "note": "Its own record lists a doubt.", "r²SCAN+rVV10": -0.831, "rev-vdW-DF2": -0.614, "RPBE": -0.242}, {"member": "bare TiN(111), ending in Ti", "note": "Its own record lists a doubt.", "rev-vdW-DF2": -1.869, "r²SCAN+rVV10": -2.185, "RPBE": -1.641}, {"member": "bare WC(0001), ending in W", "r²SCAN+rVV10": -1.977, "rev-vdW-DF2": -1.546, "RPBE": -1.279}, {"member": "bare ZrN(100)", "note": "Its own record lists a doubt.", "r²SCAN+rVV10": -1.263, "rev-vdW-DF2": -0.915, "RPBE": -0.602}, {"member": "bare anatase TiO₂(101)", "note": "Its own record lists a doubt, and the adatom is only metastable on the surface. A rearranged structure has an adsorption energy of -3.49 eV in r²SCAN+rVV10.", "r²SCAN+rVV10": -3.194, "rev-vdW-DF2": -2.777, "PBEsol": -3.082, "HSE06+D3(BJ)": -2.587}, {"member": "bare cubic TaN(100), distorted", "note": "Its own record lists a doubt.", "rev-vdW-DF2": -1.057, "r²SCAN+rVV10": -1.334, "RPBE": -0.704}, {"member": "bare monoclinic HfO₂(-111)", "note": "Its own record lists a doubt.", "r²SCAN+rVV10": -1.2, "rev-vdW-DF2": -0.906, "PBEsol": -1.074, "HSE06+D3(BJ)": -1.191}, {"member": "bare monoclinic ZrO₂(-111)", "note": "Its own record lists a doubt.", "r²SCAN+rVV10": -1.15, "rev-vdW-DF2": -0.885, "PBEsol": -1.048, "HSE06+D3(BJ)": -1.196}, {"member": "bare tetragonal W₂N(001), of the β-Mo₂N type", "note": "Its own record lists a doubt.", "rev-vdW-DF2": -1.822, "r²SCAN+rVV10": -2.21, "RPBE": -1.431}, {"member": "bare wurtzite ZnO(10-10)", "note": "Its own record lists a doubt, and the adatom is only metastable on the surface. A rearranged structure has an adsorption energy of -3.66 eV in r²SCAN+rVV10.", "r²SCAN+rVV10": -2.038, "rev-vdW-DF2": -1.962, "PBEsol": -1.976, "HSE06+D3(BJ)": -1.77}, {"member": "bare α-Al₂O₃(0001)", "note": "Its own record lists a doubt.", "r²SCAN+rVV10": -1.701, "rev-vdW-DF2": -1.239, "PBEsol": -1.299, "HSE06+D3(BJ)": -1.488}, {"member": "bare α-quartz SiO₂(0001), closed by siloxane bridges", "r²SCAN+rVV10": -0.105, "rev-vdW-DF2": -0.123, "PBEsol": -0.031, "HSE06+D3(BJ)": -0.256}, {"member": "bare β-Mo₂N(001)", "note": "Its own record lists a doubt.", "rev-vdW-DF2": -1.601, "r²SCAN+rVV10": -1.861, "RPBE": -1.151}, {"member": "bare β-Si₃N₄(0001)", "note": "Its own record lists a doubt, and the adatom is only metastable on the surface. A rearranged structure has an adsorption energy of -3.83 eV in r²SCAN+rVV10.", "r²SCAN+rVV10": -3.709, "rev-vdW-DF2": -3.333, "PBEsol": -3.945, "HSE06+D3(BJ)": -3.661}, {"member": "bare θ-TaN(0001), ending in Ta", "note": "Its own record lists a doubt.", "rev-vdW-DF2": -2.121, "r²SCAN+rVV10": -2.64, "RPBE": -1.935}], "agreement": {"margin": 0.02, "all methods": {"on_each_member's_sign": {"agree": 28, "disagree": 0}, "on_each_pair's_order": {"agree": 349, "disagree": 15, "too_close_to_tell": 14}}, "rev-vdW-DF2 against r²SCAN+rVV10": {"on_each_member's_sign": {"agree": 28, "disagree": 0}, "on_each_pair's_order": {"agree": 356, "disagree": 14, "too_close_to_tell": 8}, "mean_difference": 0.335, "mean_absolute_difference_as_percent_of_the_mean_size": 18.5, "mean_absolute_difference_in_changes_between_members_as_percent_of_their_mean_size": 18.1}, "PBEsol against r²SCAN+rVV10": {"on_each_member's_sign": {"agree": 15, "disagree": 0}, "on_each_pair's_order": {"agree": 100, "disagree": 5}, "mean_difference": 0.125, "mean_absolute_difference_as_percent_of_the_mean_size": 8.9, "mean_absolute_difference_in_changes_between_members_as_percent_of_their_mean_size": 14.1}, "HSE06+D3(BJ) against r²SCAN+rVV10": {"on_each_member's_sign": {"agree": 15, "disagree": 0}, "on_each_pair's_order": {"agree": 94, "disagree": 3, "too_close_to_tell": 8}, "mean_difference": 0.0956, "mean_absolute_difference_as_percent_of_the_mean_size": 7.6, "mean_absolute_difference_in_changes_between_members_as_percent_of_their_mean_size": 19.5}, "RPBE against r²SCAN+rVV10": {"on_each_member's_sign": {"agree": 13, "disagree": 0}, "on_each_pair's_order": {"agree": 76, "disagree": 1, "too_close_to_tell": 1}, "mean_difference": 0.681, "mean_absolute_difference_as_percent_of_the_mean_size": 35.8, "mean_absolute_difference_in_changes_between_members_as_percent_of_their_mean_size": 11.8}}}]}